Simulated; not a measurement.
{"material": "amorphous Ho₀.₆Sc₀.₄O₁.₅ on 4H-SiC", "family": "amorphous insulators on GaN and silicon carbide", "design": {"channel": "4H-SiC", "host": "Ho", "guest": "Sc", "share": 0.4, "nitrogen": 0}, "what": "one periodic stack of amorphous Ho₀.₆Sc₀.₄O₁.₅ and 4H-SiC(0001), with two interfaces", "formula": "Ho23Sc15C120H24O69Si120", "method": "Quenched from the melt with the learned potential PET-MAD, and partly relaxed in r²SCAN (our DFT code) with the channel's inner planes held. The barriers use this stack's line-up, HSE06 edges for the channel, and dielectric-dependent PBE0 edges for the vibrating glass. The channel is two mirrored halves, whose backs are capped with hydrogen and face each other across a gap.", "check_against_measurements": {"summary": "Barriers for holes were compared with 18 photoemission values from three groups, mostly of simple oxides on GaN. A change of insulator within one group's values was 0.63 eV off, against 1.03 eV for predicting no change, but among the metal oxides alone it was hardly better than predicting no change. Barriers for electrons failed the same check (1.6 eV off, no better than no change), and oxynitrides, the interface's own dipole and the other properties are unchecked.", "properties": {"barrier for holes": {"bar": "missed, with an error in a change of 0.63 eV, where 0.5 was allowed and predicting no change gives 1.03", "least_change_taken_as_resolved": "0.65 eV"}}, "failed": {"barrier for electrons": "an error in a change of 1.63 eV, against a bar of 0.50 and 1.60 for predicting no change"}}, "known_limit": "Against 12 measured cases on GaN and SiC, ten of this method's conduction edges were within about 0.8 eV, as often high as low. MgO's was about 3 eV too low, and that of an oxide of Al and Ti 1.5 eV too high. So a change in the barrier for electrons between insulators was no better than predicting none. Where our DFT code holds a lanthanide's 4f shell in the core, it uses pslibrary's PAW files with an added f projector. That projector was set by agreement with VASP, so a repeat in VASP isn't wholly independent.", "caveats": ["The learned potential treated Ho as Y. DFT has Ho with its 4f shell in the core, so the edges leave out any 4f levels.", "By our own rule, a cell is partly crystallised if its cations' strongest Bragg peak is over half a perfect crystal's. Glassy ones have 0.15 to 0.4 of it, and some lie between.", "The hybrid's gaps of these glasses can miss those of real films by about 2 eV either way. Silica's is 9.9 eV against a measured 8.9 (Afanas'ev and Stesmans, 2000), and MgO's barriers on GaN are 2.3 eV for holes and 0.1 for electrons, against a measured 1.2 and 2.8 (Supardan and colleagues, 2019)."], "quench_ps": 13.8, "partly_crystallised": false, "strongest_bragg_peak_of_the_cations": 0.328, "barriers_ev": {"electrons": 0.257, "holes": 2.448}, "r2scan_gap_at_one_k_point_ev": 2.62, "largest_force_left_ev_angstrom": 0.109, "structure_from_learned_potential": {"lattice_angstrom": [[9.228, 5.328, 0.0], [-9.228, 5.328, 0.0], [0.0, 0.0, 44.558]], "sites_fractional": [["Si", 0.9973, 0.496, 0.6133], ["Si", 0.1655, 0.8314, 0.6178], ["Si", 0.9956, 0.9985, 0.6144], ["Si", 0.1598, 0.3274, 0.6141], ["Si", 0.3308, 0.6613, 0.6151], ["Si", 0.3311, 0.1655, 0.6166], ["Si", 0.4971, 0.4959, 0.6149], ["Si", 0.6638, 0.8303, 0.6159], ["Si", 0.496, 0.9962, 0.6159], ["Si", 0.6636, 0.334, 0.6149], ["Si", 0.8355, 0.6627, 0.6153], ["Si", 0.8284, 0.1645, 0.6152], ["C", 0.1657, 0.6658, 0.6015], ["C", 0.3305, 0.9977, 0.6023], ["C", 0.1642, 0.1637, 0.6008], ["C", 0.3296, 0.4951, 0.6009], ["C", 0.4977, 0.8301, 0.6015], ["C", 0.4962, 0.3308, 0.6008], ["C", 0.6666, 0.6646, 0.602], ["C", 0.8283, 0.9978, 0.6011], ["C", 0.6627, 0.1642, 0.6015], ["C", 0.8319, 0.4977, 0.6], ["C", 1.0, 0.8322, 0.6018], ["C", 0.9951, 0.3285, 0.6002], ["Si", 0.1668, 0.6673, 0.5589], ["Si", 0.3326, 0.9995, 0.5593], ["Si", 0.1667, 0.1662, 0.5586], ["Si", 0.3327, 0.4991, 0.5585], ["Si", 0.4997, 0.833, 0.5589], ["Si", 0.499, 0.3326, 0.5587], ["Si", 0.6668, 0.6664, 0.559], ["Si", 0.8321, 0.9996, 0.5586], ["Si", 0.6658, 0.1661, 0.5589], ["Si", 0.8329, 0.4997, 0.5582], ["Si", 0.0005, 0.8331, 0.559], ["Si", 0.9989, 0.3321, 0.5581], ["C", 0.1667, 0.5, 0.5445], ["C", 0.3333, 0.8333, 0.5445], ["C", 0.1667, 1.0, 0.5445], ["C", 0.3333, 0.3333, 0.5445], ["C", 0.5, 0.6667, 0.5445], ["C", 0.5, 0.1667, 0.5445], ["C", 0.6667, 0.5, 0.5445], ["C", 0.8333, 0.8333, 0.5445], ["C", 0.6667, 1.0, 0.5445], ["C", 0.8333, 0.3333, 0.5445], ["C", 0.0, 0.6667, 0.5445], ["C", 0.0, 0.1667, 0.5445], ["Si", 0.1667, 0.5, 0.502], ["Si", 0.3333, 0.8333, 0.502], ["Si", 0.1667, 1.0, 0.502], ["Si", 0.3333, 0.3333, 0.502], ["Si", 0.5, 0.6667, 0.502], ["Si", 0.5, 0.1667, 0.502], ["Si", 0.6667, 0.5, 0.502], ["Si", 0.8333, 0.8333, 0.502], ["Si", 0.6667, 1.0, 0.502], ["Si", 0.8333, 0.3333, 0.502], ["Si", 0.0, 0.6667, 0.502], ["Si", 0.0, 0.1667, 0.502], ["C", 0.1667, 0.6667, 0.4879], ["C", 0.3333, 0.0, 0.4879], ["C", 0.1667, 0.1667, 0.4879], ["C", 0.3333, 0.5, 0.4879], ["C", 0.5, 0.8333, 0.4879], ["C", 0.5, 0.3333, 0.4879], ["C", 0.6667, 0.6667, 0.4879], ["C", 0.8333, 0.0, 0.4879], ["C", 0.6667, 0.1667, 0.4879], ["C", 0.8333, 0.5, 0.4879], ["C", 0.0, 0.8333, 0.4879], ["C", 0.0, 0.3333, 0.4879], ["Si", 0.1667, 0.6667, 0.4455], ["Si", 0.3333, 0.0, 0.4455], ["Si", 0.1667, 0.1667, 0.4455], ["Si", 0.3333, 0.5, 0.4455], ["Si", 0.5, 0.8333, 0.4455], ["Si", 0.5, 0.3333, 0.4455], ["Si", 0.6667, 0.6667, 0.4455], ["Si", 0.8333, 0.0, 0.4455], ["Si", 0.6667, 0.1667, 0.4455], ["Si", 0.8333, 0.5, 0.4455], ["Si", 0.0, 0.8333, 0.4455], ["Si", 0.0, 0.3333, 0.4455], ["C", 1.0, 0.5, 0.4315], ["C", 0.1667, 0.8333, 0.4315], ["C", 0.0, 0.0, 0.4315], ["C", 0.1667, 0.3333, 0.4315], ["C", 0.3333, 0.6667, 0.4315], ["C", 0.3333, 0.1667, 0.4315], ["C", 0.5, 0.5, 0.4315], ["C", 0.6667, 0.8333, 0.4315], ["C", 0.5, 1.0, 0.4315], ["C", 0.6667, 0.3333, 0.4315], ["C", 0.8333, 0.6667, 0.4315], ["C", 0.8333, 0.1667, 0.4315], ["Si", 1.0, 0.5, 0.389], ["Si", 0.1667, 0.8333, 0.389], ["Si", 0.0, 0.0, 0.389], ["Si", 0.1667, 0.3333, 0.389], ["Si", 0.3333, 0.6667, 0.389], ["Si", 0.3333, 0.1667, 0.389], ["Si", 0.5, 0.5, 0.389], ["Si", 0.6667, 0.8333, 0.389], ["Si", 0.5, 1.0, 0.389], ["Si", 0.6667, 0.3333, 0.389], ["Si", 0.8333, 0.6667, 0.389], ["Si", 0.8333, 0.1667, 0.389], ["C", 0.1667, 0.6667, 0.3748], ["C", 0.3333, 0.0, 0.3748], ["C", 0.1667, 0.1667, 0.3748], ["C", 0.3333, 0.5, 0.3748], ["C", 0.5, 0.8333, 0.3748], ["C", 0.5, 0.3333, 0.3748], ["C", 0.6667, 0.6667, 0.3748], ["C", 0.8333, 0.0, 0.3748], ["C", 0.6667, 0.1667, 0.3748], ["C", 0.8333, 0.5, 0.3748], ["C", 0.0, 0.8333, 0.3748], ["C", 0.0, 0.3333, 0.3748], ["H", 0.1667, 0.6667, 0.3508], ["H", 0.3333, 0.0, 0.3508], ["H", 0.1667, 0.1667, 0.3508], ["H", 0.3333, 0.5, 0.3508], ["H", 0.5, 0.8333, 0.3508], ["H", 0.5, 0.3333, 0.3508], ["H", 0.6667, 0.6667, 0.3508], ["H", 0.8333, 0.0, 0.3508], ["H", 0.6667, 0.1667, 0.3508], ["H", 0.8333, 0.5, 0.3508], ["H", 0.0, 0.8333, 0.3508], ["H", 0.0, 0.3333, 0.3508], ["Si", 0.0039, 0.5069, 0.9996], ["Si", 0.1632, 0.8374, 0.0001], ["Si", 0.9978, 0.0027, 0.0002], ["Si", 0.1725, 0.3358, 0.999], ["Si", 0.3365, 0.6659, 0.9998], ["Si", 0.3373, 0.1688, 0.9999], ["Si", 0.5023, 0.5004, 0.9989], ["Si", 0.6644, 0.8388, 0.0001], ["Si", 0.4898, 0.9948, 0.0005], ["Si", 0.6729, 0.3402, 0.9997], ["Si", 0.8321, 0.6749, 0.9997], ["Si", 0.8335, 0.1701, 0.9991], ["C", 0.1701, 0.6707, 0.0136], ["C", 0.3302, 0.0016, 0.0149], ["C", 0.168, 0.1681, 0.0133], ["C", 0.3359, 0.5, 0.0139], ["C", 0.4982, 0.8337, 0.0148], ["C", 0.5037, 0.336, 0.0139], ["C", 0.6647, 0.6701, 0.0135], ["C", 0.8327, 0.0041, 0.0142], ["C", 0.6644, 0.1669, 0.0127], ["C", 0.8371, 0.5075, 0.0136], ["C", 0.9975, 0.8368, 0.0145], ["C", 0.0028, 0.3368, 0.0127], ["Si", 0.1674, 0.6674, 0.0562], ["Si", 0.3327, 0.0003, 0.0568], ["Si", 0.1669, 0.1669, 0.0562], ["Si", 0.3338, 0.4998, 0.0563], ["Si", 0.4996, 0.8331, 0.0567], ["Si", 0.5007, 0.3338, 0.0563], ["Si", 0.6661, 0.6671, 0.0562], ["Si", 0.8331, 0.0008, 0.0565], ["Si", 0.6661, 0.1666, 0.0559], ["Si", 0.8341, 0.5016, 0.0563], ["Si", 0.9994, 0.8338, 0.0566], ["Si", 0.0007, 0.3339, 0.0559], ["C", 0.1667, 0.5, 0.0705], ["C", 0.3333, 0.8333, 0.0705], ["C", 0.1667, 1.0, 0.0705], ["C", 0.3333, 0.3333, 0.0705], ["C", 0.5, 0.6667, 0.0705], ["C", 0.5, 0.1667, 0.0705], ["C", 0.6667, 0.5, 0.0705], ["C", 0.8333, 0.8333, 0.0705], ["C", 0.6667, 1.0, 0.0705], ["C", 0.8333, 0.3333, 0.0705], ["C", 0.0, 0.6667, 0.0705], ["C", 0.0, 0.1667, 0.0705], ["Si", 0.1667, 0.5, 0.113], ["Si", 0.3333, 0.8333, 0.113], ["Si", 0.1667, 1.0, 0.113], ["Si", 0.3333, 0.3333, 0.113], ["Si", 0.5, 0.6667, 0.113], ["Si", 0.5, 0.1667, 0.113], ["Si", 0.6667, 0.5, 0.113], ["Si", 0.8333, 0.8333, 0.113], ["Si", 0.6667, 1.0, 0.113], ["Si", 0.8333, 0.3333, 0.113], ["Si", 0.0, 0.6667, 0.113], ["Si", 0.0, 0.1667, 0.113], ["C", 0.1667, 0.6667, 0.1272], ["C", 0.3333, 0.0, 0.1272], ["C", 0.1667, 0.1667, 0.1272], ["C", 0.3333, 0.5, 0.1272], ["C", 0.5, 0.8333, 0.1272], ["C", 0.5, 0.3333, 0.1272], ["C", 0.6667, 0.6667, 0.1272], ["C", 0.8333, 0.0, 0.1272], ["C", 0.6667, 0.1667, 0.1272], ["C", 0.8333, 0.5, 0.1272], ["C", 0.0, 0.8333, 0.1272], ["C", 0.0, 0.3333, 0.1272], ["Si", 0.1667, 0.6667, 0.1695], ["Si", 0.3333, 0.0, 0.1695], ["Si", 0.1667, 0.1667, 0.1695], ["Si", 0.3333, 0.5, 0.1695], ["Si", 0.5, 0.8333, 0.1695], ["Si", 0.5, 0.3333, 0.1695], ["Si", 0.6667, 0.6667, 0.1695], ["Si", 0.8333, 0.0, 0.1695], ["Si", 0.6667, 0.1667, 0.1695], ["Si", 0.8333, 0.5, 0.1695], ["Si", 0.0, 0.8333, 0.1695], ["Si", 0.0, 0.3333, 0.1695], ["C", 1.0, 0.5, 0.1835], ["C", 0.1667, 0.8333, 0.1835], ["C", 0.0, 0.0, 0.1835], ["C", 0.1667, 0.3333, 0.1835], ["C", 0.3333, 0.6667, 0.1835], ["C", 0.3333, 0.1667, 0.1835], ["C", 0.5, 0.5, 0.1835], ["C", 0.6667, 0.8333, 0.1835], ["C", 0.5, 1.0, 0.1835], ["C", 0.6667, 0.3333, 0.1835], ["C", 0.8333, 0.6667, 0.1835], ["C", 0.8333, 0.1667, 0.1835], ["Si", 1.0, 0.5, 0.226], ["Si", 0.1667, 0.8333, 0.226], ["Si", 0.0, 0.0, 0.226], ["Si", 0.1667, 0.3333, 0.226], ["Si", 0.3333, 0.6667, 0.226], ["Si", 0.3333, 0.1667, 0.226], ["Si", 0.5, 0.5, 0.226], ["Si", 0.6667, 0.8333, 0.226], ["Si", 0.5, 1.0, 0.226], ["Si", 0.6667, 0.3333, 0.226], ["Si", 0.8333, 0.6667, 0.226], ["Si", 0.8333, 0.1667, 0.226], ["C", 0.1667, 0.6667, 0.2402], ["C", 0.3333, 0.0, 0.2402], ["C", 0.1667, 0.1667, 0.2402], ["C", 0.3333, 0.5, 0.2402], ["C", 0.5, 0.8333, 0.2402], ["C", 0.5, 0.3333, 0.2402], ["C", 0.6667, 0.6667, 0.2402], ["C", 0.8333, 0.0, 0.2402], ["C", 0.6667, 0.1667, 0.2402], ["C", 0.8333, 0.5, 0.2402], ["C", 0.0, 0.8333, 0.2402], ["C", 0.0, 0.3333, 0.2402], ["H", 0.1667, 0.6667, 0.2642], ["H", 0.3333, 0.0, 0.2642], ["H", 0.1667, 0.1667, 0.2642], ["H", 0.3333, 0.5, 0.2642], ["H", 0.5, 0.8333, 0.2642], ["H", 0.5, 0.3333, 0.2642], ["H", 0.6667, 0.6667, 0.2642], ["H", 0.8333, 0.0, 0.2642], ["H", 0.6667, 0.1667, 0.2642], ["H", 0.8333, 0.5, 0.2642], ["H", 0.0, 0.8333, 0.2642], ["H", 0.0, 0.3333, 0.2642], ["O", 0.2496, 0.0068, 0.9019], ["O", 0.152, 0.8397, 0.9642], ["O", 0.4445, 0.8865, 0.8995], ["O", 0.5056, 0.6215, 0.8957], ["Ho", 0.1516, 0.0811, 0.6853], ["Ho", 0.9642, 0.5949, 0.8082], ["O", 0.8262, 0.6917, 0.9625], ["Ho", 0.9035, 0.0508, 0.8718], ["Sc", 0.0797, 0.8572, 0.8741], ["O", 0.6602, 0.5198, 0.8299], ["O", 0.8929, 0.7593, 0.7898], ["Ho", 0.0085, 0.6407, 0.6831], ["O", 0.6664, 0.8555, 0.9634], ["O", 0.1564, 0.1121, 0.7823], ["O", 0.2062, 0.5409, 0.9093], ["O", 0.8261, 0.1662, 0.6531], ["O", 0.613, 0.0095, 0.7904], ["O", 0.9036, 0.4048, 0.8993], ["Sc", 0.6955, 0.696, 0.8084], ["O", 0.3345, 0.3715, 0.8327], ["Ho", 0.4637, 0.511, 0.7468], ["O", 0.3487, 0.1742, 0.9631], ["O", 0.4878, 0.6471, 0.7063], ["Sc", 0.9864, 0.3386, 0.6805], ["O", 0.0708, 0.7039, 0.9056], ["O", 0.833, 0.175, 0.9619], ["O", 0.3354, 0.6529, 0.6517], ["O", 0.5031, 0.4908, 0.9619], ["O", 0.5809, 0.1781, 0.9104], ["Sc", 0.3684, 0.5176, 0.931], ["O", 0.5566, 0.6905, 0.7776], ["Ho", 0.8713, 0.5606, 0.9314], ["O", 0.9945, 0.6455, 0.7355], ["O", 0.1492, 0.9705, 0.7268], ["Ho", 0.2668, 0.1402, 0.8264], ["O", 0.9952, 0.487, 0.6498], ["O", 0.5116, 0.2397, 0.8531], ["O", 0.6598, 0.3391, 0.6508], ["O", 0.3945, 0.7201, 0.834], ["O", 0.998, 0.174, 0.7036], ["Ho", 0.6801, 0.6512, 0.6818], ["Sc", 0.9433, 0.82, 0.7405], ["Sc", 0.075, 0.556, 0.8758], ["O", 0.8448, 0.6526, 0.6521], ["O", 0.7302, 0.936, 0.9044], ["Sc", 0.1893, 0.6323, 0.7447], ["O", 0.6557, 0.9853, 0.7049], ["O", 0.8408, 0.3655, 0.7032], ["O", 0.6911, 0.5714, 0.7259], ["O", 0.5253, 0.3729, 0.7699], ["O", 0.1604, 0.8228, 0.655], ["O", 0.5491, 0.2074, 0.7241], ["Ho", 0.0747, 0.2199, 0.7516], ["O", 0.4141, 0.111, 0.7951], ["O", 0.1854, 0.3374, 0.9617], ["Sc", 0.7793, 0.1786, 0.8105], ["O", 0.8714, 0.8495, 0.7009], ["Sc", 0.8219, 0.8551, 0.9367], ["Ho", 0.6345, 0.1824, 0.6824], ["O", 0.3224, 0.1651, 0.653], ["Ho", 0.6364, 0.0273, 0.9347], ["Ho", 0.264, 0.7744, 0.9341], ["O", 0.4956, 0.4988, 0.6518], ["Ho", 0.6281, 0.8966, 0.7519], ["Sc", 0.8256, 0.9964, 0.6811], ["Ho", 0.5534, 0.8054, 0.8702], ["Ho", 0.7369, 0.4104, 0.7413], ["O", 0.1827, 0.6844, 0.7891], ["O", 0.2923, 0.2955, 0.7206], ["Ho", 0.3151, 0.4631, 0.6809], ["O", 0.2806, 0.94, 0.845], ["O", 0.953, 0.1802, 0.7975], ["Ho", 0.3757, 0.884, 0.8063], ["O", 0.9565, 0.901, 0.9018], ["O", 0.4946, 0.9904, 0.6528], ["O", 0.0063, 0.5128, 0.9625], ["O", 0.3652, 0.3318, 0.9112], ["O", 0.9874, 0.0016, 0.9631], ["O", 0.3437, 0.6566, 0.963], ["O", 0.7506, 0.869, 0.8342], ["Sc", 0.5205, 0.3209, 0.9366], ["O", 0.6731, 0.4564, 0.9022], ["Sc", 0.4168, 0.0424, 0.8802], ["Ho", 0.2479, 0.5076, 0.8134], ["Sc", 0.711, 0.3048, 0.879], ["Ho", 0.4971, 0.4431, 0.8704], ["Sc", 0.9481, 0.9838, 0.801], ["O", 0.8656, 0.9586, 0.7577], ["Ho", 0.1671, 0.1182, 0.9293], ["O", 0.7464, 0.1535, 0.8549], ["O", 0.4614, 0.9672, 0.9644], ["O", 0.0455, 0.2001, 0.9037], ["Sc", 0.5806, 0.3268, 0.8084], ["O", 0.1547, 0.5336, 0.7017], ["O", 0.0497, 0.0058, 0.8428], ["Ho", 0.4386, 0.8151, 0.687], ["O", 0.9851, 0.0043, 0.6509], ["O", 0.7756, 0.3624, 0.7925], ["O", 0.1447, 0.3218, 0.651], ["O", 0.3789, 0.8098, 0.7372], ["Ho", 0.3538, 0.1427, 0.7496], ["O", 0.9908, 0.6703, 0.8515], ["O", 0.6664, 0.8312, 0.6534], ["Ho", 0.0179, 0.3422, 0.9332], ["O", 0.6897, 0.3608, 0.963], ["O", 0.0505, 0.4638, 0.8348], ["O", 0.2223, 0.4609, 0.7631]]}, "structure_after_r2scan": {"lattice_angstrom": [[9.228, 5.328, 0.0], [-9.228, 5.328, 0.0], [0.0, 0.0, 44.558]], "sites_fractional": [["Si", 0.9983, 0.4955, 0.6134], ["Si", 0.1641, 0.8297, 0.6173], ["Si", 0.9975, 1.0, 0.6138], ["Si", 0.1617, 0.3293, 0.6139], ["Si", 0.3321, 0.6599, 0.616], ["Si", 0.3309, 0.1665, 0.6168], ["Si", 0.4993, 0.4959, 0.615], ["Si", 0.6658, 0.8306, 0.6163], ["Si", 0.4968, 0.9958, 0.6167], ["Si", 0.664, 0.3319, 0.6153], ["Si", 0.8357, 0.661, 0.6148], ["Si", 0.8304, 0.1645, 0.6154], ["C", 0.1669, 0.6654, 0.602], ["C", 0.3308, 0.9975, 0.603], ["C", 0.1654, 0.1649, 0.6006], ["C", 0.3319, 0.4958, 0.6009], ["C", 0.4986, 0.8299, 0.6023], ["C", 0.4974, 0.3303, 0.6011], ["C", 0.6678, 0.6648, 0.6021], ["C", 0.8294, 0.9977, 0.6013], ["C", 0.6634, 0.163, 0.6019], ["C", 0.8322, 0.4961, 0.6001], ["C", 0.9998, 0.8318, 0.6017], ["C", 0.996, 0.3288, 0.6002], ["Si", 0.1671, 0.6672, 0.559], ["Si", 0.3327, 0.9994, 0.5595], ["Si", 0.167, 0.1666, 0.5585], ["Si", 0.3331, 0.4992, 0.5586], ["Si", 0.4999, 0.8328, 0.5592], ["Si", 0.4991, 0.3324, 0.5588], ["Si", 0.667, 0.6665, 0.559], ["Si", 0.8321, 0.9996, 0.5586], ["Si", 0.666, 0.1658, 0.5591], ["Si", 0.8328, 0.4991, 0.5583], ["Si", 0.0004, 0.833, 0.5588], ["Si", 0.9988, 0.332, 0.5582], ["C", 0.1667, 0.5, 0.5445], ["C", 0.3333, 0.8333, 0.5445], ["C", 0.1667, 1.0, 0.5445], ["C", 0.3333, 0.3333, 0.5445], ["C", 0.5, 0.6667, 0.5445], ["C", 0.5, 0.1667, 0.5445], ["C", 0.6667, 0.5, 0.5445], ["C", 0.8333, 0.8333, 0.5445], ["C", 0.6667, 1.0, 0.5445], ["C", 0.8333, 0.3333, 0.5445], ["C", 0.0, 0.6667, 0.5445], ["C", 0.0, 0.1667, 0.5445], ["Si", 0.1667, 0.5, 0.502], ["Si", 0.3333, 0.8333, 0.502], ["Si", 0.1667, 1.0, 0.502], ["Si", 0.3333, 0.3333, 0.502], ["Si", 0.5, 0.6667, 0.502], ["Si", 0.5, 0.1667, 0.502], ["Si", 0.6667, 0.5, 0.502], ["Si", 0.8333, 0.8333, 0.502], ["Si", 0.6667, 1.0, 0.502], ["Si", 0.8333, 0.3333, 0.502], ["Si", 0.0, 0.6667, 0.502], ["Si", 0.0, 0.1667, 0.502], ["C", 0.1667, 0.6667, 0.4879], ["C", 0.3333, 0.0, 0.4879], ["C", 0.1667, 0.1667, 0.4879], ["C", 0.3333, 0.5, 0.4879], ["C", 0.5, 0.8333, 0.4879], ["C", 0.5, 0.3333, 0.4879], ["C", 0.6667, 0.6667, 0.4879], ["C", 0.8333, 0.0, 0.4879], ["C", 0.6667, 0.1667, 0.4879], ["C", 0.8333, 0.5, 0.4879], ["C", 0.0, 0.8333, 0.4879], ["C", 0.0, 0.3333, 0.4879], ["Si", 0.1667, 0.6667, 0.4455], ["Si", 0.3333, 0.0, 0.4455], ["Si", 0.1667, 0.1667, 0.4455], ["Si", 0.3333, 0.5, 0.4455], ["Si", 0.5, 0.8333, 0.4455], ["Si", 0.5, 0.3333, 0.4455], ["Si", 0.6667, 0.6667, 0.4455], ["Si", 0.8333, 0.0, 0.4455], ["Si", 0.6667, 0.1667, 0.4455], ["Si", 0.8333, 0.5, 0.4455], ["Si", 0.0, 0.8333, 0.4455], ["Si", 0.0, 0.3333, 0.4455], ["C", 1.0, 0.5, 0.4315], ["C", 0.1667, 0.8333, 0.4315], ["C", 0.0, 0.0, 0.4315], ["C", 0.1667, 0.3333, 0.4315], ["C", 0.3333, 0.6667, 0.4315], ["C", 0.3333, 0.1667, 0.4315], ["C", 0.5, 0.5, 0.4315], ["C", 0.6667, 0.8333, 0.4315], ["C", 0.5, 1.0, 0.4315], ["C", 0.6667, 0.3333, 0.4315], ["C", 0.8333, 0.6667, 0.4315], ["C", 0.8333, 0.1667, 0.4315], ["Si", 1.0, 0.5, 0.389], ["Si", 0.1667, 0.8333, 0.389], ["Si", 0.0, 0.0, 0.389], ["Si", 0.1667, 0.3333, 0.389], ["Si", 0.3333, 0.6667, 0.389], ["Si", 0.3333, 0.1667, 0.389], ["Si", 0.5, 0.5, 0.389], ["Si", 0.6667, 0.8333, 0.389], ["Si", 0.5, 1.0, 0.389], ["Si", 0.6667, 0.3333, 0.389], ["Si", 0.8333, 0.6667, 0.389], ["Si", 0.8333, 0.1667, 0.389], ["C", 0.1667, 0.6667, 0.3748], ["C", 0.3333, 0.0, 0.3748], ["C", 0.1667, 0.1667, 0.3748], ["C", 0.3333, 0.5, 0.3748], ["C", 0.5, 0.8333, 0.3748], ["C", 0.5, 0.3333, 0.3748], ["C", 0.6667, 0.6667, 0.3748], ["C", 0.8333, 0.0, 0.3748], ["C", 0.6667, 0.1667, 0.3748], ["C", 0.8333, 0.5, 0.3748], ["C", 0.0, 0.8333, 0.3748], ["C", 0.0, 0.3333, 0.3748], ["H", 0.1667, 0.6667, 0.3508], ["H", 0.3333, 0.0, 0.3508], ["H", 0.1667, 0.1667, 0.3508], ["H", 0.3333, 0.5, 0.3508], ["H", 0.5, 0.8333, 0.3508], ["H", 0.5, 0.3333, 0.3508], ["H", 0.6667, 0.6667, 0.3508], ["H", 0.8333, 0.0, 0.3508], ["H", 0.6667, 0.1667, 0.3508], ["H", 0.8333, 0.5, 0.3508], ["H", 0.0, 0.8333, 0.3508], ["H", 0.0, 0.3333, 0.3508], ["Si", 0.0041, 0.5059, 0.9996], ["Si", 0.1641, 0.836, 0.9999], ["Si", 0.9996, 0.0027, 0.0001], ["Si", 0.1729, 0.3356, 0.9989], ["Si", 0.337, 0.666, 0.9998], ["Si", 0.3375, 0.1681, 0.9998], ["Si", 0.5026, 0.5003, 0.999], ["Si", 0.6658, 0.8385, 0.0], ["Si", 0.4909, 0.9945, 0.0002], ["Si", 0.6733, 0.3398, 0.9997], ["Si", 0.8332, 0.6744, 0.9996], ["Si", 0.8339, 0.1693, 0.999], ["C", 0.1703, 0.6698, 0.0135], ["C", 0.331, 0.0011, 0.0146], ["C", 0.169, 0.1683, 0.0132], ["C", 0.3362, 0.5, 0.0137], ["C", 0.4995, 0.8336, 0.0145], ["C", 0.504, 0.3356, 0.0137], ["C", 0.6657, 0.6698, 0.0133], ["C", 0.8341, 0.0038, 0.0139], ["C", 0.665, 0.1667, 0.0125], ["C", 0.8376, 0.5071, 0.0135], ["C", 0.9987, 0.8365, 0.0143], ["C", 0.003, 0.3361, 0.0125], ["Si", 0.1675, 0.6672, 0.0561], ["Si", 0.3328, 0.0001, 0.0566], ["Si", 0.167, 0.1668, 0.0561], ["Si", 0.3338, 0.4998, 0.0562], ["Si", 0.4997, 0.833, 0.0566], ["Si", 0.5007, 0.3336, 0.0562], ["Si", 0.6662, 0.667, 0.0561], ["Si", 0.8333, 0.0007, 0.0563], ["Si", 0.666, 0.1663, 0.0558], ["Si", 0.8342, 0.5017, 0.0562], ["Si", 0.9996, 0.8337, 0.0565], ["Si", 0.0007, 0.3337, 0.0558], ["C", 0.1667, 0.5, 0.0705], ["C", 0.3333, 0.8333, 0.0705], ["C", 0.1667, 1.0, 0.0705], ["C", 0.3333, 0.3333, 0.0705], ["C", 0.5, 0.6667, 0.0705], ["C", 0.5, 0.1667, 0.0705], ["C", 0.6667, 0.5, 0.0705], ["C", 0.8333, 0.8333, 0.0705], ["C", 0.6667, 1.0, 0.0705], ["C", 0.8333, 0.3333, 0.0705], ["C", 0.0, 0.6667, 0.0705], ["C", 0.0, 0.1667, 0.0705], ["Si", 0.1667, 0.5, 0.113], ["Si", 0.3333, 0.8333, 0.113], ["Si", 0.1667, 1.0, 0.113], ["Si", 0.3333, 0.3333, 0.113], ["Si", 0.5, 0.6667, 0.113], ["Si", 0.5, 0.1667, 0.113], ["Si", 0.6667, 0.5, 0.113], ["Si", 0.8333, 0.8333, 0.113], ["Si", 0.6667, 1.0, 0.113], ["Si", 0.8333, 0.3333, 0.113], ["Si", 0.0, 0.6667, 0.113], ["Si", 0.0, 0.1667, 0.113], ["C", 0.1667, 0.6667, 0.1272], ["C", 0.3333, 0.0, 0.1272], ["C", 0.1667, 0.1667, 0.1272], ["C", 0.3333, 0.5, 0.1272], ["C", 0.5, 0.8333, 0.1272], ["C", 0.5, 0.3333, 0.1272], ["C", 0.6667, 0.6667, 0.1272], ["C", 0.8333, 0.0, 0.1272], ["C", 0.6667, 0.1667, 0.1272], ["C", 0.8333, 0.5, 0.1272], ["C", 0.0, 0.8333, 0.1272], ["C", 0.0, 0.3333, 0.1272], ["Si", 0.1667, 0.6667, 0.1695], ["Si", 0.3333, 0.0, 0.1695], ["Si", 0.1667, 0.1667, 0.1695], ["Si", 0.3333, 0.5, 0.1695], ["Si", 0.5, 0.8333, 0.1695], ["Si", 0.5, 0.3333, 0.1695], ["Si", 0.6667, 0.6667, 0.1695], ["Si", 0.8333, 0.0, 0.1695], ["Si", 0.6667, 0.1667, 0.1695], ["Si", 0.8333, 0.5, 0.1695], ["Si", 0.0, 0.8333, 0.1695], ["Si", 0.0, 0.3333, 0.1695], ["C", 1.0, 0.5, 0.1835], ["C", 0.1667, 0.8333, 0.1835], ["C", 0.0, 0.0, 0.1835], ["C", 0.1667, 0.3333, 0.1835], ["C", 0.3333, 0.6667, 0.1835], ["C", 0.3333, 0.1667, 0.1835], ["C", 0.5, 0.5, 0.1835], ["C", 0.6667, 0.8333, 0.1835], ["C", 0.5, 1.0, 0.1835], ["C", 0.6667, 0.3333, 0.1835], ["C", 0.8333, 0.6667, 0.1835], ["C", 0.8333, 0.1667, 0.1835], ["Si", 1.0, 0.5, 0.226], ["Si", 0.1667, 0.8333, 0.226], ["Si", 0.0, 0.0, 0.226], ["Si", 0.1667, 0.3333, 0.226], ["Si", 0.3333, 0.6667, 0.226], ["Si", 0.3333, 0.1667, 0.226], ["Si", 0.5, 0.5, 0.226], ["Si", 0.6667, 0.8333, 0.226], ["Si", 0.5, 1.0, 0.226], ["Si", 0.6667, 0.3333, 0.226], ["Si", 0.8333, 0.6667, 0.226], ["Si", 0.8333, 0.1667, 0.226], ["C", 0.1667, 0.6667, 0.2402], ["C", 0.3333, 0.0, 0.2402], ["C", 0.1667, 0.1667, 0.2402], ["C", 0.3333, 0.5, 0.2402], ["C", 0.5, 0.8333, 0.2402], ["C", 0.5, 0.3333, 0.2402], ["C", 0.6667, 0.6667, 0.2402], ["C", 0.8333, 0.0, 0.2402], ["C", 0.6667, 0.1667, 0.2402], ["C", 0.8333, 0.5, 0.2402], ["C", 0.0, 0.8333, 0.2402], ["C", 0.0, 0.3333, 0.2402], ["H", 0.1667, 0.6667, 0.2642], ["H", 0.3333, 0.0, 0.2642], ["H", 0.1667, 0.1667, 0.2642], ["H", 0.3333, 0.5, 0.2642], ["H", 0.5, 0.8333, 0.2642], ["H", 0.5, 0.3333, 0.2642], ["H", 0.6667, 0.6667, 0.2642], ["H", 0.8333, 0.0, 0.2642], ["H", 0.6667, 0.1667, 0.2642], ["H", 0.8333, 0.5, 0.2642], ["H", 0.0, 0.8333, 0.2642], ["H", 0.0, 0.3333, 0.2642], ["O", 0.2542, 0.0066, 0.902], ["O", 0.1531, 0.8347, 0.9639], ["O", 0.4502, 0.8864, 0.8995], ["O", 0.5083, 0.6214, 0.8956], ["Ho", 0.1482, 0.0036, 0.6804], ["Ho", 0.9831, 0.6007, 0.8072], ["O", 0.8288, 0.6912, 0.9621], ["Ho", 0.9103, 0.0521, 0.8716], ["Sc", 0.0846, 0.8587, 0.8737], ["O", 0.6599, 0.5239, 0.8305], ["O", 0.9075, 0.7611, 0.7905], ["Ho", 0.989, 0.6196, 0.6838], ["O", 0.6703, 0.856, 0.9631], ["O", 0.1687, 0.1199, 0.782], ["O", 0.2071, 0.5403, 0.9097], ["O", 0.8313, 0.1647, 0.6535], ["O", 0.6207, 0.0159, 0.7904], ["O", 0.9075, 0.406, 0.8996], ["Sc", 0.71, 0.7037, 0.809], ["O", 0.342, 0.3752, 0.8329], ["Ho", 0.476, 0.5206, 0.7475], ["O", 0.3482, 0.1738, 0.9629], ["O", 0.496, 0.6341, 0.7053], ["Sc", 0.9984, 0.3403, 0.6805], ["O", 0.0744, 0.7043, 0.9053], ["O", 0.8336, 0.1739, 0.9616], ["O", 0.3374, 0.6481, 0.6526], ["O", 0.5029, 0.4901, 0.9618], ["O", 0.5859, 0.1774, 0.9104], ["Sc", 0.3691, 0.5168, 0.9312], ["O", 0.5696, 0.6989, 0.7785], ["Ho", 0.8758, 0.56, 0.9317], ["O", 0.0052, 0.6389, 0.736], ["O", 0.1628, 0.9662, 0.7281], ["Ho", 0.2765, 0.1461, 0.8262], ["O", 0.0004, 0.4887, 0.65], ["O", 0.5179, 0.2429, 0.8534], ["O", 0.6613, 0.3333, 0.6514], ["O", 0.4075, 0.7318, 0.8342], ["O", 0.0019, 0.1792, 0.7052], ["Ho", 0.6878, 0.6551, 0.6811], ["Sc", 0.9472, 0.8107, 0.7404], ["Sc", 0.0795, 0.5558, 0.8759], ["O", 0.8455, 0.6485, 0.6516], ["O", 0.7369, 0.9391, 0.9042], ["Sc", 0.2041, 0.6329, 0.7438], ["O", 0.6725, 0.9856, 0.7054], ["O", 0.8489, 0.3764, 0.702], ["O", 0.7209, 0.5888, 0.7257], ["O", 0.5439, 0.3838, 0.7689], ["O", 0.1511, 0.8235, 0.6555], ["O", 0.5619, 0.2119, 0.7242], ["Ho", 0.098, 0.2352, 0.7503], ["O", 0.4239, 0.1207, 0.7949], ["O", 0.1858, 0.337, 0.9614], ["Sc", 0.7901, 0.1851, 0.8099], ["O", 0.9005, 0.849, 0.6983], ["Sc", 0.8274, 0.8572, 0.9369], ["Ho", 0.6467, 0.1819, 0.6827], ["O", 0.3179, 0.1658, 0.6535], ["Ho", 0.6394, 0.026, 0.9347], ["Ho", 0.2678, 0.7755, 0.9339], ["O", 0.5033, 0.4993, 0.652], ["Ho", 0.6393, 0.9029, 0.7527], ["Sc", 0.8468, 0.005, 0.6819], ["Ho", 0.5623, 0.8073, 0.8708], ["Ho", 0.7467, 0.4143, 0.7415], ["O", 0.2018, 0.6952, 0.7885], ["O", 0.3105, 0.3086, 0.7247], ["Ho", 0.3206, 0.4401, 0.6816], ["O", 0.288, 0.9452, 0.8445], ["O", 0.9556, 0.1793, 0.7938], ["Ho", 0.3867, 0.8922, 0.8067], ["O", 0.9644, 0.9069, 0.9016], ["O", 0.4968, 0.9899, 0.654], ["O", 0.0061, 0.5101, 0.9624], ["O", 0.3673, 0.3309, 0.9108], ["O", 0.9921, 0.0032, 0.9629], ["O", 0.3433, 0.6568, 0.9628], ["O", 0.7575, 0.8708, 0.8358], ["Sc", 0.5222, 0.3214, 0.9369], ["O", 0.6769, 0.4566, 0.9024], ["Sc", 0.4215, 0.0429, 0.8803], ["Ho", 0.2676, 0.5211, 0.8137], ["Sc", 0.7149, 0.3054, 0.8791], ["Ho", 0.5026, 0.4444, 0.8708], ["Sc", 0.964, 0.9915, 0.799], ["O", 0.8678, 0.9448, 0.757], ["Ho", 0.1699, 0.1183, 0.9289], ["O", 0.7607, 0.1614, 0.8545], ["O", 0.464, 0.9674, 0.9639], ["O", 0.0491, 0.2014, 0.9039], ["Sc", 0.5903, 0.3351, 0.8081], ["O", 0.1621, 0.5132, 0.7038], ["O", 0.0589, 0.0128, 0.8422], ["Ho", 0.4628, 0.8099, 0.6858], ["O", 0.9924, 0.0077, 0.6503], ["O", 0.7877, 0.3712, 0.793], ["O", 0.1485, 0.3291, 0.6506], ["O", 0.3969, 0.8034, 0.7347], ["Ho", 0.3647, 0.1516, 0.7488], ["O", 0.9986, 0.6712, 0.8507], ["O", 0.6709, 0.8317, 0.6543], ["Ho", 0.0186, 0.3403, 0.9336], ["O", 0.6912, 0.3614, 0.9629], ["O", 0.0676, 0.4723, 0.8339], ["O", 0.2418, 0.4702, 0.7647]]}, "definitions": "The barrier for holes is the channel's valence edge less the insulator's, and that for electrons is the insulator's conduction edge less the channel's. By our own rule, the glass's valence edge passes over one filled level for every 20 anions, which in oxides usually puts it 0.2 to 0.7 eV under the highest, and with nitrogen can put it further. Its conduction edge passes over up to as many empty levels that are spread over fewer than ten atoms.", "run_times": ["r²SCAN and HSE06 on the channel's crystal in our DFT code (8 atoms): 8 s on 16 vCPUs (Intel Xeon).", "melt, quench and vibrations of the glass with PET-MAD, 6 runs (100 atoms): 1,710 to 2,036 s each on 4 vCPUs (AMD EPYC).", "r²SCAN relaxation of the glass in our DFT code, 6 runs (100 atoms): 147 to 915 s each on 16 vCPUs (AMD EPYC, Intel Xeon).", "levels of the glass in our DFT code, once with HSE06 and twice with dielectric-dependent PBE0, 6 runs (100 atoms): 235 to 449 s each on 16 vCPUs (AMD EPYC, Intel Xeon).", "melt and quench of the insulator on the channel with PET-MAD, 10 runs (275 atoms): 634 to 1,998 s each on 16 vCPUs (AMD EPYC, Intel Xeon).", "r²SCAN relaxation of the stack in our DFT code, 10 runs (371 atoms): 213 to 858 s each on 16 vCPUs (AMD EPYC, Intel Xeon)."]}